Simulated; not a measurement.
{"material": "P6₃/mmc Zr(0001) on P4/mmm TiAl(101)", "family": "joints between two conductors", "design": {"substrate": "TiAl", "film": "Zr", "fit": 1}, "method": "One abrupt interface between two stoichiometric slabs in vacuum, at 0 K, with the film strained to the substrate. Indices are on the axes of each space group's standard setting. Each crystal was relaxed beforehand in r²SCAN+rVV10 in VASP. The learned potential PET-MAD ranked its faces and endings, and with D3 chose the arrangement, and but for magnetic metals and some other magnets set the film's thinning and inner displacements and each slab's far face, which DFT holds as they are. r²SCAN+rVV10 in our DFT code (PAW, 480 eV, dipole correction) relaxed up to 6 Å on each side of the interface, and the same atoms of each slab alone, for up to three pairs of endings. The values are those of the pair with the highest work of separation less the cost of its two cuts, which is the potential's less what the bare slabs gain in DFT.", "check_against_measurements": {"summary": "The works were compared with published values for 30 pairs. The 6 pairs of solid elements, whose values rest on estimated surface energies, were 0.27 J/m² off (root mean square), but the 24 of a metal on a carbide, nitride or boride, mostly measured as liquid drops and then raised by 28% (the median by which the solid metals' calculated surface energies exceed their liquids' measured surface tensions), were 1.3 J/m² too high on average, and their differences hardly beat predicting none (1.15 against 1.26 J/m²). The work functions of 41 faces, nearly all of elements, were 0.31 eV off, and 0.11 eV too low on average. Works between other compounds, and the distance, are unchecked. About a fifth of the library was added after this comparison: most of its magnets, ordered alloys and semimetals, every crystal of over 24 atoms, and those with Pr, Nd or a noble gas.", "properties": {"work of separation": {"bar": "missed, with an error in a change of 1.18 J/m², against a bar of 0.45 and 1.44 for predicting no change", "least_change_taken_as_resolved": "1.45 J/m²"}, "contact potential": {"bar": "missed, with an error in a change of 0.41 eV, against a bar of 0.30 and 0.82 for predicting no change", "least_change_taken_as_resolved": "0.45 eV"}}}, "warnings": ["Nothing tests how far the two crystals would react in time, or whether this interface could be grown. Other faces, endings or oxygen contents can give very different values."], "substrate": {"formula": "TiAl", "space_group": "P4/mmm", "lattice_lengths_A": [2.806, 2.806, 4.061], "face": "(101)", "cells_in_the_ending": 1, "outer_planes_before_relaxing": "TiAl, TiAl at 2.3 Å", "on_the_relaxed_bare_face": "each element's outermost atom lies at a depth of 0.0 Å for Al and 0.1 Å for Ti", "bare_work_function_eV": 4.4}, "film": {"formula": "Zr", "space_group": "P6_3/mmc", "lattice_lengths_A": [3.236, 3.236, 5.14], "face": "(0001)", "cells_in_the_ending": 1, "outer_planes_before_relaxing": "Zr, Zr at 2.6 Å", "note": "The lattice lengths are the unstrained crystal's, and the bare levels the strained film's.", "bare_work_function_eV": 4.38}, "fit": "3 cells of Zr(0001) on 2 of TiAl(101), with [01-10] along [010], in 27.7 Å² and 35 atoms; the film is strained by +1.7% and +0.1% in the plane and −0.5% along its normal", "values": {"work_of_separation_J_per_m2": 3.61, "shortest_distance_across_A": 2.73, "contact_potential_eV": -0.02}, "standard_errors": {}, "definitions": {"work_of_separation_J_per_m2": "The energy to part the interface into two relaxed slabs, with the film still strained.", "shortest_distance_across_A": "The shortest distance between an atom of the substrate and one of the film.", "contact_potential_eV": "The film's work function less the substrate's, on the bare faces that join."}, "search": ["the learned potential PET-MAD, with D3's dispersion, relaxed 32 placings, and has a work of separation of 3.78 J/m² for this one", "TiAl ends, before relaxing and in one cell of its face, in TiAl, TiAl at 2.3 Å", "Zr ends, before relaxing and in one cell of its face, in Zr, Zr at 2.6 Å", "TiAl's (101) is (111) on the fcc-like axes that are often used for it"], "other_endings": [], "bonding": "shortest distance across 2.73 Å (Zr–Ti, the film's atom first); contacts within 1.17 times their covalent radii and 0.7 Å of both atoms' shortest: Zr–Ti 7.2 per nm² at 2.73–2.77 Å, Zr–Al 21.7 per nm² at 2.89–3.27 Å", "structure": {"cell_A": [[-5.612, 0.0, 0.0], [-2.806, -4.936, 0.0], [0.0, 0.0, 35.84]], "symbols": "Ti Al Ti Al Ti Al Ti Al Ti Al Ti Al Ti Al Ti Al Ti Al Ti Al Zr Zr Zr Zr Zr Zr Zr Zr Zr Zr Zr Zr Zr Zr Zr", "substrate_atoms": 20, "positions_from_the_learned_potential_A": [[-5.61, -1.43, 7.11], [-4.21, -3.88, 6.99], [-5.61, -4.78, 9.39], [-4.21, -2.31, 9.36], [-5.61, -3.19, 11.68], [-4.21, -0.72, 11.68], [-5.61, -1.62, 13.98], [-4.2, -4.07, 13.97], [-5.62, -4.87, 16.2], [-4.12, -2.5, 16.32], [-2.81, -1.43, 7.11], [-7.02, -3.88, 6.99], [-2.81, -4.78, 9.39], [-1.4, -2.31, 9.36], [-2.81, -3.19, 11.68], [-1.4, -0.72, 11.68], [-2.81, -1.58, 13.97], [-7.03, -4.07, 13.97], [-5.62, -0.13, 16.19], [-1.49, -2.5, 16.33], [-2.77, -4.14, 28.85], [-3.67, -2.49, 26.44], [-2.76, -4.13, 23.84], [-3.66, -2.51, 21.29], [-2.78, -4.08, 18.72], [-5.58, -2.5, 28.85], [-0.86, -0.85, 26.44], [-5.57, -2.49, 23.84], [-0.85, -0.85, 21.29], [-5.59, -2.49, 18.77], [-2.77, -0.85, 28.85], [-6.48, -4.14, 26.44], [-2.76, -0.84, 23.84], [-6.48, -4.14, 21.28], [-2.78, -0.9, 18.78]], "relaxed_positions_A": [[-5.61, -1.43, 7.11], [-4.21, -3.88, 6.99], [-5.61, -4.78, 9.39], [-4.21, -2.31, 9.36], [-5.61, -3.19, 11.68], [-4.21, -0.72, 11.68], [-5.61, -1.65, 14.0], [-4.2, -4.09, 13.97], [-5.63, -4.89, 16.22], [-4.12, -2.5, 16.35], [-2.81, -1.43, 7.11], [-7.02, -3.88, 6.99], [-2.81, -4.78, 9.39], [-1.4, -2.31, 9.36], [-2.81, -3.19, 11.68], [-1.4, -0.72, 11.68], [-2.81, -1.62, 13.99], [-7.03, -4.09, 13.97], [-5.63, -0.11, 16.19], [-1.48, -2.5, 16.38], [-2.74, -4.16, 28.88], [-3.64, -2.51, 26.47], [-2.73, -4.15, 23.86], [-3.6, -2.5, 21.31], [-2.74, -4.09, 18.75], [-5.55, -2.52, 28.88], [-0.84, -0.87, 26.47], [-5.54, -2.51, 23.86], [-0.83, -0.81, 21.31], [-5.56, -2.49, 18.86], [-2.74, -0.87, 28.88], [-6.45, -4.16, 26.47], [-2.73, -0.86, 23.86], [-6.46, -4.16, 21.32], [-2.74, -0.87, 18.83]], "largest_force_eV_per_A": 0.019}, "run_times": ["structure search with the learned potential PET-MAD and D3 (35 atoms): 59 s on 16 vCPUs (Intel Xeon).", "r²SCAN+rVV10 relaxation of a slab in our DFT code, 2 runs (20 to 35 atoms): 18 to 150 s each on 16 vCPUs (AMD EPYC, Intel Xeon).", "r²SCAN+rVV10 single point of a slab in our DFT code, 2 runs (20 to 35 atoms): 30 to 101 s each on 16 vCPUs (AMD EPYC, Intel Xeon).", "r²SCAN+rVV10 relaxation of a slab in our DFT code (15 atoms): 36 s on 16 vCPUs (AMD EPYC).", "r²SCAN+rVV10 single point of a slab in our DFT code (15 atoms): 48 s on 16 vCPUs (AMD EPYC)."]}